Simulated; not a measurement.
{"formula": "Ag3AsS4", "space_group": "P-43n", "property": "dielectric response", "method": {"name": "r²SCAN perturbation theory, at 0 K", "program": "dft", "known_error": "In our tests against measurements, in r²SCAN, electronic permittivities over 5, in transition metals' compounds, were typically 16% too high (12 crystals), and static ones under 20 in those compounds were 13% off (10, mostly measured at room temperature)."}, "notes": ["In our tests on crystals that have gaps under 1.5 eV and no Pb or Bi, the electronic permittivity was up to 40% off.", "The indices and the reflectance, at normal incidence, hold well below the gap and above the vibrations, and the polarisability is by Clausius and Mossotti's relation.", "Tensors have x along a and y in the plane of a and b, and a Born tensor is that of the atom at its site's listed position, with a row for each direction of the field.", "The listed frequencies are harmonic, at Γ and transverse, with each degenerate set given once, and a negative one is imaginary. Stability away from Γ wasn't calculated.", "The static permittivity is for a cell that keeps its shape, so it leaves out any part from a piezoelectric strain.", "The remaining notes are on the crystal's structure and ground state.", "r²SCAN puts Cu's and Ag's filled d levels too high, so such a compound's gap is typically 0.6 to 1.1 eV too narrow, and can close."], "caution": "Some of these results are doubtful; see the notes after them.", "values": {"static_permittivity": 13.7, "electronic_permittivity": 7.44, "ionic_permittivity": 6.27, "refractive_index": 2.73, "principal_refractive_indices": [2.727, 2.727, 2.727], "birefringence": 0.0, "reflectance_below_the_gap": 0.215, "electronic_polarisability_Å3_per_formula_unit": 28.2, "static_permittivity_tensor": [[13.7, 0, 0], [0, 13.7, 0], [0, 0, 13.7]], "electronic_permittivity_tensor": [[7.44, 0, 0], [0, 7.44, 0], [0, 0, 7.44]], "born_charges_e": [{"site": "Ag", "mean": 1.24, "tensor": [[0.78, 0, 0], [0, 1.47, 0.15], [0, -0.15, 1.47]]}, {"site": "As", "mean": 2.89}, {"site": "S", "mean": -1.65, "tensor": [[-1.65, -0.58, -0.27], [-0.27, -1.65, -0.58], [-0.58, -0.27, -1.65]]}], "infrared_active_frequencies_cm-1": [36, 66, 85, 136, 221, 385], "permittivity_that_each_adds": [2.12, 0.25, 2.26, 0.11, 0.93, 0.59], "other_optical_frequencies_cm-1": [-15, 25, 39, 65, 146, 185, 190, 220, 227, 357, 359, 398], "highest_polar_longitudinal_frequency_cm-1": 401}, "structure": {"cell": {"a": 7.022}, "sites": [["Ag", "6c", 0.25, 0.5, 0], ["As", "2a", 0, 0, 0], ["S", "8e", 0.18, 0.18, 0.18]], "relaxed_in": "r²SCAN", "starting_structure": "a calculated one from the Open Quantum Materials Database"}, "ground_state": {"method": "r²SCAN", "program": "dft", "energy_above_hull_meV_per_atom": 34, "magnetic_order": "none"}, "notes_on_the_results": {"notes": ["The k-mesh may be coarse for the vibrations. It wasn't refined further, since a small error in their forces would change the static permittivity by under 4%.", "The least direct gap is only 0.70 eV in r²SCAN, whose gaps are usually too narrow, so the electronic permittivity and the figures that grow with it may be too large. In our tests r²SCAN's ε∞ was 7% above measurement in GaAs, but 29% in Cu₂O, whose band edge has d states.", "Of the 6.27 that the ions add to the mean permittivity, 2.26 comes from the vibration at 85 cm⁻¹ (kinetic energy 42% S, 36% Ag and 22% As), 2.12 from that at 36 cm⁻¹ (90% Ag) and 0.93 from that at 221 cm⁻¹ (74% S and 20% As).", "The lowest optical vibration's kinetic energy is 100% Ag, and the highest one's 65% S and 34% As.", "The lowest frequency is too near zero to tell whether the crystal would distort, since for such a vibration a real one under 20 cm⁻¹ can't be told from an imaginary one.", "The remaining notes are on the crystal's structure and ground state.", "The crystal lies 34 meV per atom above another structure of this formula, a measured one (COD 1509825) in space group Pmn2_1."]}, "run_times": {"this_property": ["r²SCAN DFPT Γ-point phonons, permittivity and Born charges with their ground state (16 atoms, 108 k-points, further k-points of its own for the field's response): 76 s on 16 vCPUs (Intel Xeon)."]}}